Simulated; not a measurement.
{"material": "amorphous Hf₅₂Ta₃₈Sr₁₀ oxide", "family": "amorphous high-κ oxides", "design": {"base": "Hf", "second": "Sr", "second_percent": 10, "third": "Ta", "third_percent": 38, "fourth": null, "fourth_percent": 0, "nitrogen": 0}, "nominal_atomic_percent": {"Hf": 16.83, "O": 67.64, "Sr": 3.24, "Ta": 12.3}, "method": "One cell of this glass, which learned potentials quenched from the melt and DFT then relaxed. One cell's values scatter about the glass's. Springs kept the hot anions from pairing. So fast a quench leaves more disorder than a real glass has, and the composition may really crystallise or unmix. VASP then calculated the cells in r²SCAN+rVV10 at one k-point, without spin. A cell counts as relaxed if no force is over 0.15 eV/Å. A learned potential proposes how the ions follow a strain or a field, and directions in which it slides are pinned. That can leave one cell's modulus a fifth too high. The moduli are Voigt's averages, an upper bound. Neighbours are counted within 1.32 times the cation's usual distance to its three nearest anions, and their means are over the cations. The mean bond length averages each kind of bond's median. The formation energy is from the elements' crystals and molecules, whose runs had their own cutoff and k-meshes, with no correction. The electrons' responses are plain r²SCAN's. The spectrum is of independent electrons on a finer mesh, with the empty bands raised by HSE06's shift. Tauc's line is fitted where α is 30,000 to 200,000 per cm, and no gap is given where it ends well below the cells' lowest transitions. The index is at 633 nm, from ε∞ in a finite field, with that spectrum's dispersion.", "check_against_measurements": {"summary": "Against measurements on dense films and bulk glasses of oxides and oxynitrides, this method's mean error, and its root-mean-square error in a change, were: density 1% low and 5% (45 cases); Young's modulus 18% low and 21% (29 cases); index 1% high and 3% (34 cases); dielectric constant κ 3% low and 37% (76 cases); Tauc gap 13% low and 23% (31 cases, and 1 with no value). Over amorphous materials of all sorts, they were 1% high and 2% for 50 bond lengths, and 1% high and 13% for 53 coordination numbers. No formation energy or thermal conductivity was compared.", "properties": {"density": {"bar": "met", "least_change_taken_as_resolved": "12%"}, "Young's modulus": {"bar": "missed, with an error in a change of 21% (23% among films), against a bar of 11% and 64% for predicting no change", "least_change_taken_as_resolved": "26%"}, "refractive index": {"bar": "missed, with an error in a change of 4.1% among films, against a bar of 3.5% and 19% for predicting no change", "least_change_taken_as_resolved": "7%"}, "dielectric constant κ": {"bar": "missed, with an error in a change of 37% (45% among films), against a bar of 15% and 90% for predicting no change", "least_change_taken_as_resolved": "57%"}, "Tauc gap": {"bar": "missed, with an error in a change of 23%, against a bar of 9% and 39% for predicting no change", "least_change_taken_as_resolved": "26%"}, "mean bond length": {"bar": "missed, with an error in a change of 2.7% among films, against a bar of 2% and 22% for predicting no change", "least_change_taken_as_resolved": "4%"}, "mean coordination number": {"bar": "missed, with an error in a change of 13% (15% among films), against a bar of 10% and 69% for predicting no change", "least_change_taken_as_resolved": "17%"}}}, "atoms_in_the_cell": {"Hf": 17, "O": 67, "Sr": 3, "Ta": 12}, "density_g_per_cm3": 8.684, "youngs_modulus_gpa": 136.386, "mean_coordination": 6.625, "mean_bond_length_angstrom": 2.159, "formation_energy_ev_per_atom": -3.457, "static_dielectric_constant": 21.161, "refractive_index": 2.119, "tauc_gap_ev": 4.766, "bulk_modulus_gpa": 121.015, "shear_modulus_gpa": 51.97, "electronic_dielectric_constant": 4.336, "hse06_gap_between_levels_at_gamma_ev": 4.968, "failures": [], "structure_from_the_learned_potential": {"cubic_cell_side_angstrom": 10.812, "positions_angstrom": {"Hf": [[6.984, 9.437, 9.997], [5.3, 3.442, 0.301], [0.594, 1.971, 8.933], [4.337, 1.813, 8.549], [3.237, 7.994, 8.84], [9.626, 4.296, 7.555], [1.548, 2.937, 5.814], [3.899, 10.682, 0.682], [8.67, 1.848, 5.547], [3.157, 2.67, 2.933], [5.738, 9.887, 7.236], [10.12, 10.005, 0.02], [5.36, 1.889, 5.248], [0.062, 6.988, 1.987], [1.656, 6.289, 6.544], [10.213, 3.994, 3.537], [7.672, 1.447, 8.554]], "O": [[0.829, 3.688, 7.623], [5.614, 0.391, 3.874], [3.444, 8.934, 10.545], [2.089, 7.235, 2.305], [9.144, 7.774, 3.025], [7.149, 2.554, 4.399], [9.769, 1.121, 7.703], [10.02, 0.171, 1.818], [5.555, 8.434, 8.654], [10.135, 9.133, 8.887], [4.87, 3.477, 3.816], [2.918, 6.265, 10.073], [6.607, 6.076, 2.547], [8.315, 5.921, 7.731], [3.32, 0.867, 9.859], [6.704, 3.395, 1.785], [2.218, 1.627, 7.466], [6.134, 8.884, 5.534], [0.858, 9.554, 3.492], [1.267, 7.435, 8.184], [9.422, 8.199, 6.641], [6.581, 8.704, 2.757], [5.82, 5.505, 8.014], [0.712, 5.386, 0.816], [4.335, 1.883, 1.431], [4.436, 0.654, 6.726], [3.354, 9.49, 7.501], [9.124, 10.671, 5.407], [3.338, 9.914, 4.86], [5.514, 5.323, 10.632], [10.504, 5.971, 6.666], [9.654, 3.546, 1.619], [9.145, 6.215, 0.987], [10.222, 3.375, 5.623], [0.249, 8.462, 0.676], [5.841, 0.346, 8.862], [6.111, 2.619, 9.501], [1.013, 0.984, 5.15], [7.793, 10.028, 7.951], [3.373, 4.343, 1.484], [6.87, 1.024, 6.49], [3.567, 3.516, 9.693], [1.396, 3.391, 3.744], [5.817, 10.355, 0.576], [8.362, 4.735, 4.064], [1.895, 1.131, 2.324], [2.777, 4.643, 5.913], [0.927, 3.355, 10.399], [8.307, 9.116, 0.783], [4.234, 7.64, 3.935], [0.603, 0.48, 10.116], [5.898, 5.422, 5.176], [0.852, 9.986, 6.864], [9.565, 3.017, 9.359], [10.376, 5.6, 9.243], [8.28, 0.396, 10.2], [4.843, 3.226, 6.884], [7.997, 4.765, 10.152], [8.099, 3.056, 7.169], [8.246, 7.64, 9.332], [3.273, 1.907, 4.885], [3.743, 9.563, 2.426], [6.515, 7.515, 0.13], [0.051, 5.793, 3.618], [9.702, 1.82, 3.709], [3.63, 6.604, 7.25], [1.717, 7.613, 5.179]], "Sr": [[8.04, 6.942, 5.208], [4.384, 7.054, 1.324], [7.595, 0.835, 2.016]], "Ta": [[2.483, 10.794, 6.29], [2.361, 4.645, 10.729], [9.869, 4.434, 10.81], [5.262, 9.315, 3.88], [4.714, 5.104, 6.573], [0.373, 0.558, 3.243], [9.903, 7.246, 8.297], [9.76, 10.027, 7.059], [6.938, 6.111, 9.452], [2.449, 8.43, 3.671], [6.624, 4.352, 3.431], [7.828, 7.478, 1.736]]}}, "structure_relaxed_by_dft": {"cubic_cell_side_angstrom": 10.774, "positions_angstrom": {"Hf": [[6.952, 9.445, 10.031], [5.339, 3.495, 0.271], [0.58, 1.958, 8.885], [4.33, 1.824, 8.527], [3.156, 7.943, 8.824], [9.571, 4.283, 7.512], [1.541, 2.893, 5.777], [3.801, 10.698, 0.715], [8.645, 1.792, 5.556], [3.216, 2.636, 2.841], [5.687, 9.836, 7.273], [10.122, 9.955, 0.052], [5.342, 1.885, 5.237], [0.085, 6.888, 2.041], [1.59, 6.279, 6.426], [10.104, 3.9, 3.507], [7.651, 1.468, 8.542]], "O": [[0.826, 3.677, 7.581], [5.586, 0.413, 3.86], [3.384, 8.94, 10.496], [2.09, 7.215, 2.328], [9.181, 7.662, 3.072], [7.135, 2.597, 4.421], [9.723, 1.153, 7.634], [10.151, 0.32, 1.75], [5.572, 8.326, 8.671], [10.106, 9.092, 8.901], [4.864, 3.457, 3.784], [2.867, 6.245, 10.04], [6.568, 6.078, 2.535], [8.253, 5.918, 7.717], [3.282, 0.873, 9.806], [6.709, 3.439, 1.771], [2.206, 1.642, 7.422], [6.116, 8.877, 5.568], [0.953, 9.695, 3.416], [1.221, 7.403, 8.123], [9.399, 8.164, 6.645], [6.634, 8.669, 2.836], [5.759, 5.513, 7.932], [0.686, 5.338, 0.801], [4.446, 1.919, 1.372], [4.412, 0.66, 6.721], [3.404, 9.426, 7.482], [9.032, 10.577, 5.436], [3.353, 9.908, 4.856], [5.434, 5.387, 10.552], [10.419, 5.941, 6.611], [9.567, 3.455, 1.586], [9.114, 6.157, 1.02], [10.189, 3.336, 5.589], [0.237, 8.39, 0.743], [5.82, 0.342, 8.873], [6.116, 2.641, 9.444], [1.01, 0.932, 5.16], [7.77, 10.001, 7.968], [3.349, 4.321, 1.49], [6.833, 1.028, 6.504], [3.57, 3.5, 9.663], [1.232, 2.934, 3.52], [5.748, 10.32, 0.611], [8.358, 4.786, 4.04], [2.172, 0.984, 2.129], [2.694, 4.639, 5.726], [0.896, 3.315, 10.359], [8.307, 9.141, 0.859], [4.21, 7.627, 4.001], [0.632, 0.432, 10.01], [5.875, 5.414, 5.136], [0.852, 9.966, 6.934], [9.481, 2.988, 9.317], [10.331, 5.539, 9.199], [8.278, 0.413, 10.194], [4.751, 3.233, 6.853], [7.917, 4.789, 10.122], [8.04, 3.065, 7.131], [8.238, 7.626, 9.343], [3.26, 1.931, 4.846], [3.792, 9.478, 2.418], [6.538, 7.513, 0.185], [0.259, 5.582, 3.612], [9.603, 1.759, 3.705], [3.527, 6.547, 7.203], [1.608, 7.7, 5.153]], "Sr": [[7.958, 6.978, 5.226], [4.358, 7.078, 1.312], [7.628, 0.868, 2.009]], "Ta": [[2.47, 10.74, 6.302], [2.326, 4.606, 10.69], [9.779, 4.411, 10.771], [5.256, 9.288, 3.9], [4.648, 5.098, 6.505], [0.534, 0.757, 3.161], [9.871, 7.212, 8.289], [9.701, 9.991, 7.093], [6.868, 6.16, 9.381], [2.438, 8.465, 3.654], [6.603, 4.364, 3.436], [7.827, 7.46, 1.762]]}}, "run_times": ["melt and quench on the learned potential PET-MAD-S 1.6 (with VASP's single points, to correct its pressure), 6 runs (96 to 99 atoms): 6,117 to 9,545 s each on 4 vCPUs (AMD EPYC).", "r²SCAN+rVV10 relaxation in VASP, 6 runs (96 to 99 atoms): 491 to 3,082 s each on 16 vCPUs (AMD EPYC, Intel Xeon).", "r²SCAN response to a field in VASP, 4 runs (96 to 99 atoms): 938 to 2,669 s each on 16 vCPUs (AMD EPYC, Intel Xeon).", "r²SCAN+rVV10 force constants in VASP, 4 runs (96 to 99 atoms): 592 to 1,212 s each on 16 vCPUs (AMD EPYC, Intel Xeon).", "r²SCAN+rVV10 elastic constants in VASP, 5 runs (96 to 99 atoms): 1,039 to 1,866 s each on 16 vCPUs (AMD EPYC).", "HSE06 levels in VASP, 4 runs (96 to 99 atoms): 264 to 389 s each on 16 vCPUs (AMD EPYC).", "r²SCAN optical spectrum in VASP, 4 runs (96 to 99 atoms): 668 to 1,551 s each on 16 vCPUs (AMD EPYC, Intel Xeon).", "r²SCAN response to a field in VASP (again, by damped steps, as the Born charges had missed their sum rule) (99 atoms): 2,229 s on 16 vCPUs (Intel Xeon).", "r²SCAN+rVV10 elastic constants in VASP, with no result: 2,157 s on 16 vCPUs (AMD EPYC)."]}